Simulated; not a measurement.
{"formula": "Sc3Ga4Ge2", "space_group": "P-62m", "property": "electric field gradients and quadrupole couplings", "method": {"name": "r²SCAN", "program": "dft", "known_error": "In our tests on 74 crystals, 83 quadrupole couplings of various elements lay typically 10% from the measured ones, and within 25% four times in five, though small ones can be far off."}, "notes": ["The gradients are for atoms at rest. Vzz is the tensor's principal value of largest size. A coupling is the size of eQVzz/h, for the isotope's tabulated quadrupole moment Q (Stone, IAEA, INDC(NDS)-0833, 2021). A site's number counts its element's sites in the structure's order."], "caution": "Some of these results are doubtful; see the notes after them.", "structure": {"cell": {"a": 6.891, "c": 3.903}, "sites": [["Sc", "3f", 0.3887, 0, 0], ["Ga", "1a", 0, 0, 0], ["Ga", "3g", 0.7365, 0, 0.5], ["Ge", "2d", "1/3", "2/3", 0.5]], "relaxed_in": "r²SCAN", "starting_structure": "a calculated one from the Alexandria database"}, "values": {"sites": {"Sc": {"Vzz_1e21_V_per_m2": 0.4, "asymmetry": 0.18, "isotope": "45Sc", "quadrupole_coupling_size_MHz": 2.14, "highest_NQR_line_MHz": 0.457}, "Ga1": {"Vzz_1e21_V_per_m2": 1.15, "asymmetry": 0.0, "Vzz_axis": "along c", "isotope": "69Ga", "quadrupole_coupling_size_MHz": 4.77, "highest_NQR_line_MHz": 2.38}, "Ga2": {"Vzz_1e21_V_per_m2": -2.27, "asymmetry": 0.22, "Vzz_axis": "along c", "isotope": "69Ga", "quadrupole_coupling_size_MHz": 9.39, "highest_NQR_line_MHz": 4.73}, "Ge": {"Vzz_1e21_V_per_m2": -8.72, "asymmetry": 0.0, "isotope": "73Ge", "quadrupole_coupling_size_MHz": 41.3, "highest_NQR_line_MHz": 6.89}}}, "ground_state": {"method": "r²SCAN", "program": "dft", "energy_above_hull_meV_per_atom": 84, "magnetic_order": "none"}, "notes_on_the_results": {"notes": ["By Löwdin's projections, Ga1's p orbital along the axis of Vzz holds 0.71 electrons, and the two across it 0.78 each on average; Ga2's p orbital along the axis of Vzz holds 0.81 electrons, and the two across it 0.72 each on average. These counts move charge from anions to cations, so they compare only between sites with like neighbours, and to about 0.03 electron. In our tests an imbalance of under 0.2 electron followed the gradient poorly.", "At Sc and Ge, a coarser mesh of k-points may change the gradient by up to a quarter, or by 0.04 × 10²¹ V/m² where it is small."]}, "run_times": {"this_property": ["r²SCAN single point with electric field gradients (9 atoms, 3,024 k-points): 19 s on 16 vCPUs (AMD EPYC).", "r²SCAN single point with electric field gradients (9 atoms, 1,296 k-points): 40 s on 4 vCPUs (AMD EPYC).", "r²SCAN single point (9 atoms, 637 k-points): 29 s on 4 vCPUs (AMD EPYC).", "Together these used 9.7 vCPU-minutes."]}}